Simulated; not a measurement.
{"property": "adsorption energy", "adsorbate": "WF6", "adsorbate_name": "tungsten hexafluoride", "adsorbate_formula": "F6W", "surface": "bare MgO(100)", "series": ["Adsorption of compounds of W on bare MgO(100), changing the ligands", "Adsorption of the compounds MF6 on bare MgO(100), changing the central atom M", "Adsorption of WF6 on bare oxides, changing the oxide"], "definition": "The energy of the slab with one adsorbate, less those of the relaxed clean slab and the free adsorbate, so that a negative one means binding. It has no zero-point, thermal or spin–orbit term.", "method": "Plane-wave PAW DFT, with a dipole correction and Gaussian smearing of 0.01 eV, extrapolated to none. r²SCAN+rVV10 relaxed the slabs at a cutoff of 570 eV with the Γ point. rev-vdW-DF2, RPBE-D3, HSE06-D3 and ωB97M-V are self-consistent single points on those structures, at 510 eV (570 for ωB97M-V). D3 is the dftd3 library's, with zero damping for RPBE and Becke–Johnson damping for HSE06. The free adsorbate is in a box, at Γ. The DFT code's cutoffs are the middle of a smooth edge, and its single points have its search for lower electronic states. The slab's runs have no spin, and that with the adsorbate was tested for a magnetic state.", "slab": "The slab was cut from the bulk crystal, with 3 planes, of which the lowest is held. Its back is bare and relaxed. Its cell has 48 Mg and 48 O, and one adsorbate on one side, which is 0.71 per nm².", "search": "The learned potential PET-MAD with D3 and another learned potential proposed poses from 240 starts and 48 further moves. DFT took a few steps in 5 trials, and went on to relax 1. The search was for the whole molecule, and didn't look for its reactions, whose products may lie much lower. Starts were put in contact, so a barrier may lie between the gas and a structure here.", "known_errors": "Against 25 measured energies of small molecules on bare MgO, TiO₂ and ZnO, r²SCAN+rVV10 passed our check. It missed them by 0.12 eV on average (20% of their mean), always binding too strongly, and changes between like cases by 0.08 eV (23%). The other methods' errors in the energies were 9% in rev-vdW-DF2, 17% in RPBE-D3, 24% in HSE06-D3 and 19% in ωB97M-V. None of those adsorbates had F or W, so this case counts as unchecked. In 76 adsorptions of molecules on silicon and, less often, its oxide and nitride, mostly weak ones, the mean differences from our values corrected to CCSD(T) were 8% (0.05 eV) for r²SCAN+rVV10, 10% for rev-vdW-DF2, 12% for ωB97M-V, 15% for RPBE-D3 and 17% for HSE06-D3. In 70 random cases, two searches that were at least as thorough as this one differed by over 0.05 eV in five (by up to 1.2 eV, or about 50%), and in a sixth only one of them found a minimum with the molecule whole. So a lower structure is missed in a few per cent or more. In 25 cases, 1.3 to 2 times the area moved the energy by 0.02 eV on average (1%), and 0.19 at most. In 27 cases on nine crystalline faces, a slab half as thick again moved it by 0.01 eV on average (1%) and 0.08 at most, but on rutile TiO₂(110) the thickness moved it by up to 0.3 eV (12%).", "adsorption_energy_eV": {"r²SCAN+rVV10": -2.3, "rev-vdW-DF2": -1.77, "RPBE-D3": -1.49, "HSE06-D3": -2.36, "ωB97M-V": -2.2}, "agreement": "The 5 functionals agree on the sign. They span 0.87 eV, or 38% of r²SCAN+rVV10's value.", "in_r²SCAN+rVV10": {"geometry": {"about": "A bond here is a distance within 0.4 Å of the sum of two covalent radii, or 0.3 Å with H.", "binding": "Its W is bonded to 1 O of the surface; 4 of its F are each bonded to 1 Mg of the surface. Within the slab 1 Mg–O bond opened.", "bonds_to_the_surface": {"adsorbate W (which had bonds to 6 F) to surface O (which had bonds to 5 Mg)": {"ang": [1.94], "bond_index_ICOBI": [0.92]}, "adsorbate F (which had bonds to 1 W) to surface Mg (which had bonds to 5 O)": {"ang": [2.06, 2.06, 2.06, 2.06], "bond_index_ICOBI": [0.07, 0.07, 0.07, 0.07]}}, "height_of_its_lowest_F_over_the_outermost_Mg_and_O_ang": 2.09, "its_most_changed_bonds_free_and_adsorbed_ang": {"W–F": [[1.838, 1.932], [1.838, 1.932], [1.838, 1.932], [1.838, 1.932]]}, "largest_move_in_the_slab_but_for_H_ang": {"O": 0.51}, "shortest_distance_to_its_periodic_images_ang": 9.0}, "parts_of_the_energy_eV": {"straining_the_slab": 1.19, "straining_the_adsorbate": 2.27, "joining_the_two_in_those_shapes": -5.76}, "rVV10's_term_within_the_whole_eV": -0.37, "bader_charges_e": {"net_on_the_adsorbate's_atoms": -0.53, "at_its_closest_bonds_before_and_after": {"adsorbate W (which had bonds to 6 F)": [3.51, 3.41], "surface O (which had bonds to 5 Mg)": [-1.74, -1.39], "adsorbate F (which had bonds to 1 W)": [-0.58, -0.7], "surface Mg (which had bonds to 5 O)": [1.74, 1.75]}}, "dipole_of_the_free_adsorbate_debye": 0.0, "shift_of_the_vacuum_level_on_adsorption_eV": 0.98, "structure": {"about": "In Å, from the slab's nearest atom, with z along the outward normal.", "cell_ang": [[11.866, 0.0, 0.0], [0.0, 11.866, 0.0], [0.0, 0.0, 25.0]], "adsorbate": ["W 0.00 0.00 1.94", "F 0.00 -1.16 3.40", "F -1.43 1.24 1.58", "F -1.43 -1.24 1.58", "F 1.43 -1.24 1.58", "F 0.00 1.16 3.40", "F 1.43 1.24 1.58"], "nearest_atoms_of_the_slab": ["O 0.00 0.00 0.00", "Mg 1.58 -1.57 -0.45", "Mg -1.58 -1.57 -0.45", "Mg -1.58 1.57 -0.45", "Mg 1.58 1.57 -0.45", "O 2.98 0.00 -0.55", "O -2.98 0.00 -0.55", "O 0.00 -2.97 -0.52", "O 0.00 2.97 -0.52", "O 3.00 2.99 -0.53", "O -3.00 2.99 -0.53", "O 3.00 -3.00 -0.53", "O -3.00 -3.00 -0.53", "Mg 4.47 1.48 -0.55", "Mg 4.47 -1.48 -0.55", "Mg -4.47 1.48 -0.55", "Mg -4.47 -1.48 -0.55", "Mg 1.48 4.46 -0.55", "Mg -1.48 -4.46 -0.55", "Mg 1.48 -4.46 -0.55", "Mg -1.48 4.46 -0.55", "Mg 0.00 0.00 -2.71"]}}, "orbital_levels_from_the_vacuum_eV": {"about": "A thin slab's edges differ from a thick crystal's, and may be those of either face. An empty level within 1.2 eV of the vacuum is left out.", "r²SCAN+rVV10": {"clean_slab_over_the_whole_zone": {"highest_filled": -5.45, "lowest_empty": -1.36}, "free_adsorbate": {"highest_filled": -11.17, "lowest_empty": -5.23}, "with_the_adsorbate_on_the_mesh": {"highest_filled": -6.4, "lowest_empty": -4.84, "shares_of_those_on_the_adsorbate": [0.0, 0.97]}}, "HSE06": {"clean_slab_over_the_whole_zone": {"highest_filled": -6.1, "lowest_empty": -1.22}, "free_adsorbate": {"highest_filled": -12.37, "lowest_empty": -4.98}, "with_the_adsorbate_on_the_mesh": {"highest_filled": -7.1, "lowest_empty": -4.52, "shares_of_those_on_the_adsorbate": [0.0, 0.98]}}}, "runs_below": "They are those on the slab with its adsorbate, and any that ran out of memory. The references' had like inputs, and are left out with their warnings. The first steps were stopped after six on purpose, which the DFT code can call a failure.", "run_times": ["relaxations with a learned potential, and not DFT (103 atoms): 32 s on one shared H100.", "search for poses with the learned potential PET-MAD-S 1.6.0 and D3 (103 atoms): 748 s on 16 vCPUs (Intel Xeon).", "r²SCAN+rVV10 first steps from several poses in the DFT code, 2 runs (103 atoms): 133 to 426 s each on 8 vCPUs (AMD EPYC).", "r²SCAN+rVV10 single point (103 atoms): 319 s on 8 vCPUs (AMD EPYC).", "rev-vdW-DF2 and RPBE single points (103 atoms): 40 s on 8 vCPUs (AMD EPYC).", "HSE06 single point (103 atoms): 19 s on one H200.", "ωB97M-V single point (103 atoms): 22 s on one H200."]}